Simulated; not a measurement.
{"material": "amorphous Hf₀.₉Ti₀.₁O₂ on monolayer WSe₂", "family": "amorphous insulators on monolayer channels", "design": {"channel": "WSe2", "host": "Hf", "guest": "Ti", "share": 0.1, "nitrogen": 0}, "what": "one periodic stack of amorphous Hf₀.₉Ti₀.₁O₂ and monolayer WSe₂, with two interfaces", "formula": "Hf36Ti4W12H8O84Se24", "method": "A stack is periodic, with one perfect trigonal prismatic sheet of 12 formula units between the two faces of a film of the insulator. The film was melted and quenched alone by the learned potential PET-MAD, with every mass set to 25 u, and four hydrogens on each face, which extra anions balance (two H₂O in an oxide). Restraints kept it within 21 Å, the anions apart, and each hydrogen on an anion near its face. That potential, with D3's dispersion, laid the sheet on the film and set the stack's height. Then r²SCAN+rVV10 relaxed its atoms for up to about eight steps at Γ, and r²SCAN at one other k-point lined up the sheet and the film's middle by the potentials at their atoms. The insulator's edges are medians over 6 cells of the glass alone, which PET-MAD quenched and r²SCAN relaxed. They are from PBE0 with 1/ε∞ of exact exchange, in one snapshot of PET-MAD's zero-point and 300 K vibrations. The sheet is cut from the 2H crystal, as r²SCAN+rVV10 relaxes that. Its edges are the free sheet's in HSE06, each moved as spin–orbit coupling moves r²SCAN's. The code is our DFT code, but for the crystal, the spin–orbit shifts and the glass's ε∞, which are VASP's.", "check_against_measurements": {"summary": "This method failed its check, against 20 barriers for holes by photoemission on MoS₂ and WS₂ of one or more layers. A change of insulator was 1.31 eV off (root mean square), where 0.5 was allowed and predicting no change gives 1.28. The values were 1.0 eV off, and the worst, one each of TiO₂ and ZnO, 2.5 eV. Three changes of channel on silica were 0.95 eV off, against 0.57. Six conduction edges by internal photoemission were from 0.4 eV too low to 1.4 eV too high. These figures are from before hydrogen was tethered to the anions in the melt. The channel's gap, which the barrier for electrons subtracts, is unchecked, as are the density, the permittivity and the bonds.", "properties": {}}, "caveats": ["The barriers rest on the dipoles of the film's faces, which the potential and the assumed amount of hydrogen set, and the standard errors leave that out. The potential feels no long-range field, and nothing keeps a film unpolarised. So a stack's barriers are for the film's middle, between faces whose own can differ by 2 eV. An insulator that is grown on a sheet may meet it quite differently, and its screening of the sheet's gap isn't included.", "A stack has a gap if r²SCAN gives it over 0.3 eV at its one k-point. The others are averaged in, and the mean is unsound if they are the majority.", "By our own rule, a cell is partly crystallised if its cations' strongest Bragg peak is over half a perfect crystal's. Glassy ones have 0.15 to 0.4 of it, and some lie between.", "The hybrid's gaps of these glasses can miss those of real films by about 2 eV either way. Silica's is 9.9 eV against a measured 8.9 (Afanas'ev and Stesmans, 2000).", "The quick quench leaves defects in some films, such as molecules of water, or silicon with under four anions."], "this_stack": {"electron_barrier_ev": 0.674, "hole_barrier_ev": 3.386, "r2scan_gap_at_one_k_point_ev": 1.007}, "mean_of_all_stacks": {"electron_barrier_ev": 1.17, "hole_barrier_ev": 2.893, "percent_with_a_gap": 100.0}, "partly_crystallised": false, "strongest_bragg_peak_of_the_cations": 0.39, "closest_pair_across_without_hydrogen": {"atoms": "Se–O", "angstrom": 3.13}, "hydrogens_on_no_anion": 0, "oxygens_with_two_or_more_hydrogens": 1, "quench_ps": 14.4, "structure_from_learned_potential": {"lattice_angstrom": [[11.424, 0.0, 0.0], [-5.712, 9.894, 0.0], [0.0, 0.0, 25.098]], "sites_fractional": [["W", 0.1683, 0.6861, 0.0681], ["Se", 0.8346, 0.3519, 0.0017], ["Se", 0.835, 0.3518, 0.1337], ["W", 0.3345, 0.0186, 0.0683], ["Se", 0.0018, 0.6853, 0.0016], ["Se", 0.001, 0.6857, 0.134], ["W", 0.1674, 0.1847, 0.0677], ["Se", 0.8347, 0.8519, 0.0014], ["Se", 0.8345, 0.852, 0.1341], ["W", 0.3341, 0.5181, 0.068], ["Se", 0.0007, 0.1849, 0.0014], ["Se", 0.0012, 0.185, 0.134], ["W", 0.5016, 0.8526, 0.0681], ["Se", 0.1676, 0.5191, 0.0023], ["Se", 0.1676, 0.5183, 0.1341], ["W", 0.5003, 0.3513, 0.0677], ["Se", 0.1686, 0.0184, 0.0015], ["Se", 0.1673, 0.0187, 0.1342], ["W", 0.6679, 0.6862, 0.0679], ["Se", 0.3345, 0.3518, 0.0014], ["Se", 0.334, 0.3514, 0.134], ["W", 0.8342, 0.0182, 0.0678], ["Se", 0.5004, 0.6855, 0.0019], ["Se", 0.5009, 0.6851, 0.1341], ["W", 0.6676, 0.1845, 0.0681], ["Se", 0.3349, 0.8528, 0.0021], ["Se", 0.3348, 0.8519, 0.1346], ["W", 0.8349, 0.5191, 0.0679], ["Se", 0.5009, 0.1845, 0.0023], ["Se", 0.5013, 0.1859, 0.1344], ["W", 0.0013, 0.8523, 0.0678], ["Se", 0.668, 0.5185, 0.0022], ["Se", 0.6666, 0.5187, 0.1333], ["W", 0.0012, 0.3513, 0.0678], ["Se", 0.6678, 0.0186, 0.0015], ["Se", 0.6681, 0.0184, 0.1343], ["Hf", 0.1871, 0.5372, 0.8465], ["O", 0.5463, 0.0869, 0.5355], ["O", 0.7559, 0.6044, 0.5681], ["O", 0.0418, 0.937, 0.7265], ["O", 0.2562, 0.7018, 0.783], ["Hf", 0.6578, 0.4597, 0.2921], ["O", 0.5064, 0.8472, 0.8435], ["O", 0.4428, 0.6922, 0.4513], ["O", 0.8046, 0.6988, 0.6809], ["O", 0.6776, 0.1582, 0.8241], ["Ti", 0.2188, 0.1387, 0.3956], ["Hf", 0.2186, 0.1881, 0.5585], ["O", 0.0135, 0.5126, 0.8138], ["Hf", 0.7951, 0.786, 0.61], ["O", 0.714, 0.8514, 0.675], ["Hf", 0.0482, 0.6522, 0.7646], ["O", 0.8986, 0.051, 0.7237], ["O", 0.3424, 0.3705, 0.6039], ["Hf", 0.0359, 0.6114, 0.4297], ["Hf", 0.3037, 0.7029, 0.5051], ["O", 0.2371, 0.6976, 0.8905], ["O", 0.3611, 0.5465, 0.8274], ["Hf", 0.9366, 0.6457, 0.5409], ["O", 0.3002, 0.0692, 0.5463], ["O", 0.3268, 0.1839, 0.341], ["Hf", 0.9558, 0.9012, 0.4575], ["O", 0.0483, 0.6755, 0.6103], ["O", 0.508, 0.7802, 0.742], ["O", 0.8059, 0.5195, 0.2409], ["O", 0.0527, 0.9815, 0.3914], ["O", 0.3646, 0.1714, 0.8015], ["Hf", 0.4258, 0.3243, 0.7364], ["O", 0.3793, 0.6569, 0.6563], ["O", 0.2232, 0.8744, 0.685], ["O", 0.8889, 0.2017, 0.3787], ["O", 0.6021, 0.1551, 0.4353], ["O", 0.8883, 0.4418, 0.5636], ["O", 0.0951, 0.6121, 0.5106], ["Hf", 0.0389, 0.4031, 0.5255], ["Hf", 0.4238, 0.8064, 0.3835], ["O", 0.4952, 0.5177, 0.3891], ["O", 0.6807, 0.0961, 0.7183], ["Hf", 0.5477, 0.6913, 0.8237], ["O", 0.5686, 0.3522, 0.8956], ["O", 0.3063, 0.8395, 0.5638], ["Hf", 0.9901, 0.4968, 0.6445], ["Hf", 0.4846, 0.1585, 0.3709], ["Hf", 0.8386, 0.8413, 0.742], ["O", 0.1688, 0.859, 0.8032], ["O", 0.4627, 0.9338, 0.6514], ["Hf", 0.252, 0.4483, 0.6484], ["Hf", 0.6747, 0.5324, 0.4271], ["Ti", 0.525, 0.0938, 0.6888], ["O", 0.1063, 0.3688, 0.888], ["O", 0.5081, 0.4912, 0.2761], ["O", 0.7692, 0.8643, 0.5419], ["O", 0.0867, 0.289, 0.6738], ["O", 0.2216, 0.1885, 0.7363], ["Hf", 0.0824, 0.3618, 0.3733], ["O", 0.3732, 0.3168, 0.5086], ["Hf", 0.3611, 0.4688, 0.4513], ["Hf", 0.3349, 0.7689, 0.7072], ["O", 0.8871, 0.5015, 0.7116], ["Hf", 0.5443, 0.4749, 0.5648], ["O", 0.6149, 0.9196, 0.4191], ["Hf", 0.3278, 0.8569, 0.8439], ["Hf", 0.7212, 0.2474, 0.5742], ["O", 0.0483, 0.0455, 0.5141], ["O", 0.1769, 0.0731, 0.6275], ["O", 0.4293, 0.7085, 0.3211], ["O", 0.6268, 0.6425, 0.8829], ["Hf", 0.6402, 0.8007, 0.477], ["O", 0.0097, 0.7286, 0.365], ["O", 0.9203, 0.0304, 0.6153], ["O", 0.5816, 0.6399, 0.6097], ["Hf", 0.4667, 0.1898, 0.4937], ["O", 0.0267, 0.511, 0.3563], ["O", 0.4346, 0.9704, 0.3548], ["Ti", 0.9035, 0.0735, 0.5401], ["Hf", 0.8079, 0.0929, 0.662], ["O", 0.8422, 0.2095, 0.5133], ["O", 0.6126, 0.2164, 0.6401], ["O", 0.6032, 0.2775, 0.3147], ["O", 0.507, 0.811, 0.5369], ["O", 0.7655, 0.7494, 0.4387], ["Hf", 0.7376, 0.5322, 0.7333], ["Hf", 0.7583, 0.1217, 0.4346], ["O", 0.5461, 0.3357, 0.4319], ["O", 0.8335, 0.0049, 0.4671], ["O", 0.1405, 0.6007, 0.6987], ["O", 0.4307, 0.9677, 0.7597], ["O", 0.6027, 0.3691, 0.7786], ["O", 0.8655, 0.281, 0.6353], ["O", 0.2539, 0.5059, 0.5098], ["O", 0.4064, 0.1557, 0.7002], ["Hf", 0.383, 0.5178, 0.3241], ["Hf", 0.5442, 0.6475, 0.6885], ["Hf", 0.6215, 0.9691, 0.7833], ["O", 0.2518, 0.7474, 0.4323], ["Hf", 0.2412, 0.0101, 0.7493], ["Hf", 0.5272, 0.2134, 0.8427], ["O", 0.1884, 0.382, 0.3082], ["O", 0.4238, 0.0368, 0.8782], ["O", 0.6035, 0.3355, 0.5476], ["O", 0.844, 0.5406, 0.4613], ["Hf", 0.1788, 0.8943, 0.6056], ["O", 0.7369, 0.8878, 0.7999], ["O", 0.1958, 0.2804, 0.42], ["O", 0.0665, 0.2466, 0.5515], ["O", 0.6972, 0.0446, 0.5935], ["O", 0.7546, 0.5677, 0.3549], ["O", 0.5581, 0.5699, 0.4945], ["O", 0.133, 0.4867, 0.5999], ["O", 0.9864, 0.8334, 0.5803], ["O", 0.8891, 0.6923, 0.7757], ["O", 0.0257, 0.7806, 0.4773], ["O", 0.3254, 0.0927, 0.4345], ["O", 0.2688, 0.5199, 0.394], ["Ti", 0.503, 0.9391, 0.5771], ["O", 0.0219, 0.423, 0.446], ["O", 0.6372, 0.6447, 0.7615], ["Hf", 0.0754, 0.1119, 0.6848], ["O", 0.5742, 0.4586, 0.6835], ["O", 0.3684, 0.4651, 0.7146], ["H", 0.9108, 0.677, 0.3548], ["H", 0.8287, 0.4698, 0.2161], ["H", 0.0325, 0.5528, 0.3224], ["H", 0.0381, 0.8249, 0.3675], ["H", 0.143, 0.3132, 0.8986], ["H", 0.6247, 0.6586, 0.9204], ["H", 0.5933, 0.4454, 0.8891], ["H", 0.7637, 0.2325, 0.8127]]}, "structure_after_r2scan": {"lattice_angstrom": [[11.424, 0.0, 0.0], [-5.712, 9.894, 0.0], [0.0, 0.0, 25.098]], "sites_fractional": [["W", 0.1599, 0.6873, 0.0711], ["Se", 0.8259, 0.3534, 0.0044], ["Se", 0.8262, 0.3529, 0.1371], ["W", 0.3259, 0.0198, 0.0716], ["Se", 0.9932, 0.687, 0.0043], ["Se", 0.9937, 0.688, 0.1372], ["W", 0.1593, 0.1866, 0.0712], ["Se", 0.8258, 0.8534, 0.0045], ["Se", 0.8256, 0.8531, 0.1376], ["W", 0.3258, 0.5198, 0.0712], ["Se", 0.9924, 0.1864, 0.0049], ["Se", 0.9925, 0.1865, 0.1377], ["W", 0.4924, 0.8533, 0.0712], ["Se", 0.1595, 0.5208, 0.0049], ["Se", 0.1594, 0.5202, 0.1379], ["W", 0.4916, 0.3527, 0.0708], ["Se", 0.1599, 0.0201, 0.0046], ["Se", 0.1586, 0.02, 0.1378], ["W", 0.6587, 0.687, 0.0709], ["Se", 0.3253, 0.3531, 0.0042], ["Se", 0.3256, 0.3531, 0.1378], ["W", 0.8254, 0.0198, 0.0711], ["Se", 0.4919, 0.6867, 0.0043], ["Se", 0.4923, 0.6865, 0.1378], ["W", 0.6586, 0.1862, 0.0711], ["Se", 0.3262, 0.8542, 0.0047], ["Se", 0.3262, 0.8532, 0.1381], ["W", 0.8262, 0.5206, 0.0709], ["Se", 0.4916, 0.1853, 0.0049], ["Se", 0.4926, 0.1873, 0.138], ["W", 0.9925, 0.8535, 0.0709], ["Se", 0.6593, 0.5205, 0.0048], ["Se", 0.6578, 0.5198, 0.137], ["W", 0.9932, 0.3536, 0.0711], ["Se", 0.6586, 0.0198, 0.0044], ["Se", 0.659, 0.0198, 0.1377], ["Hf", 0.182, 0.5307, 0.8482], ["O", 0.5574, 0.0843, 0.5265], ["O", 0.7589, 0.6011, 0.5685], ["O", 0.0437, 0.9349, 0.7236], ["O", 0.2545, 0.694, 0.7838], ["Hf", 0.664, 0.462, 0.2895], ["O", 0.5039, 0.8449, 0.8427], ["O", 0.4466, 0.6954, 0.4514], ["O", 0.8004, 0.6998, 0.6816], ["O", 0.6765, 0.1578, 0.8249], ["Ti", 0.2197, 0.1393, 0.3953], ["Hf", 0.2213, 0.1865, 0.5554], ["O", 0.0097, 0.5078, 0.8138], ["Hf", 0.7964, 0.7836, 0.6087], ["O", 0.7092, 0.852, 0.6713], ["Hf", 0.0476, 0.6487, 0.7653], ["O", 0.8953, 0.0483, 0.7211], ["O", 0.3464, 0.3665, 0.602], ["Hf", 0.0413, 0.616, 0.4294], ["Hf", 0.3104, 0.7078, 0.5054], ["O", 0.2343, 0.6935, 0.8906], ["O", 0.356, 0.5391, 0.8277], ["Hf", 0.9413, 0.6465, 0.5415], ["O", 0.305, 0.0688, 0.5447], ["O", 0.325, 0.1835, 0.3398], ["Hf", 0.9547, 0.9007, 0.4584], ["O", 0.0546, 0.6763, 0.6103], ["O", 0.5085, 0.7728, 0.7435], ["O", 0.822, 0.5304, 0.2442], ["O", 0.0543, 0.9801, 0.3927], ["O", 0.3656, 0.1669, 0.7992], ["Hf", 0.4299, 0.3212, 0.736], ["O", 0.3767, 0.6462, 0.6577], ["O", 0.2521, 0.8935, 0.6794], ["O", 0.8953, 0.2054, 0.3796], ["O", 0.6065, 0.1619, 0.4305], ["O", 0.8938, 0.4429, 0.5641], ["O", 0.1014, 0.6169, 0.5111], ["Hf", 0.0461, 0.4077, 0.5248], ["Hf", 0.4274, 0.8095, 0.3829], ["O", 0.4989, 0.521, 0.389], ["O", 0.6738, 0.0916, 0.7177], ["Hf", 0.5393, 0.6862, 0.822], ["O", 0.555, 0.3453, 0.8974], ["O", 0.3174, 0.8473, 0.5639], ["Hf", 0.9901, 0.4943, 0.6442], ["Hf", 0.4851, 0.161, 0.3674], ["Hf", 0.8414, 0.8397, 0.7431], ["O", 0.1705, 0.8564, 0.7993], ["O", 0.4792, 0.9067, 0.6519], ["Hf", 0.2564, 0.4422, 0.6468], ["Hf", 0.6798, 0.5345, 0.4257], ["Ti", 0.5108, 0.0664, 0.6872], ["O", 0.0971, 0.3667, 0.8896], ["O", 0.5136, 0.4946, 0.2766], ["O", 0.7793, 0.8586, 0.5385], ["O", 0.0912, 0.2905, 0.6746], ["O", 0.2267, 0.1844, 0.7313], ["Hf", 0.088, 0.3669, 0.3726], ["O", 0.3776, 0.3167, 0.5068], ["Hf", 0.3658, 0.4714, 0.4507], ["Hf", 0.3362, 0.7602, 0.708], ["O", 0.8874, 0.5039, 0.7112], ["Hf", 0.5478, 0.473, 0.5634], ["O", 0.6178, 0.9228, 0.4181], ["Hf", 0.3249, 0.8515, 0.8442], ["Hf", 0.7276, 0.245, 0.5698], ["O", 0.0497, 0.0449, 0.5138], ["O", 0.1793, 0.0748, 0.6251], ["O", 0.4375, 0.7137, 0.3211], ["O", 0.6243, 0.6437, 0.8807], ["Hf", 0.6437, 0.8034, 0.476], ["O", 0.0136, 0.7345, 0.3656], ["O", 0.923, 0.0286, 0.6152], ["O", 0.5825, 0.6357, 0.6088], ["Hf", 0.4737, 0.1907, 0.4907], ["O", 0.0325, 0.5166, 0.3559], ["O", 0.4345, 0.9715, 0.354], ["Ti", 0.9008, 0.0748, 0.5404], ["Hf", 0.7905, 0.0737, 0.6602], ["O", 0.8483, 0.2194, 0.5099], ["O", 0.5814, 0.1478, 0.6254], ["O", 0.6043, 0.278, 0.3115], ["O", 0.5143, 0.8171, 0.537], ["O", 0.7659, 0.7506, 0.4366], ["Hf", 0.7376, 0.531, 0.7356], ["Hf", 0.7601, 0.1247, 0.4335], ["O", 0.5486, 0.3383, 0.4301], ["O", 0.8338, 0.008, 0.4678], ["O", 0.1388, 0.606, 0.6985], ["O", 0.4299, 0.9576, 0.758], ["O", 0.6043, 0.3711, 0.781], ["O", 0.8508, 0.2726, 0.6365], ["O", 0.2602, 0.51, 0.5104], ["O", 0.4215, 0.1594, 0.6993], ["Hf", 0.3893, 0.5226, 0.3233], ["Hf", 0.5479, 0.6466, 0.6879], ["Hf", 0.624, 0.9705, 0.7853], ["O", 0.2567, 0.7512, 0.4329], ["Hf", 0.2448, 0.01, 0.7463], ["Hf", 0.5247, 0.2128, 0.8441], ["O", 0.1939, 0.3865, 0.3082], ["O", 0.4209, 0.0327, 0.8762], ["O", 0.6067, 0.3314, 0.5479], ["O", 0.849, 0.5425, 0.4609], ["Hf", 0.1854, 0.9006, 0.6026], ["O", 0.7382, 0.8888, 0.7992], ["O", 0.1994, 0.2831, 0.4202], ["O", 0.0663, 0.2454, 0.5505], ["O", 0.7187, 0.043, 0.5826], ["O", 0.7565, 0.5637, 0.3539], ["O", 0.562, 0.571, 0.4942], ["O", 0.1331, 0.4823, 0.6011], ["O", 0.9885, 0.832, 0.5809], ["O", 0.8905, 0.6952, 0.7765], ["O", 0.027, 0.7825, 0.4784], ["O", 0.3282, 0.0953, 0.4336], ["O", 0.2743, 0.5239, 0.3938], ["Ti", 0.5128, 0.948, 0.5766], ["O", 0.0326, 0.4311, 0.4455], ["O", 0.6382, 0.6441, 0.761], ["Hf", 0.072, 0.1103, 0.6824], ["O", 0.5814, 0.4549, 0.6834], ["O", 0.3739, 0.461, 0.713], ["H", 0.9182, 0.6808, 0.3527], ["H", 0.8538, 0.5116, 0.2117], ["H", 0.0285, 0.5516, 0.3214], ["H", 0.0388, 0.8307, 0.3685], ["H", 0.0918, 0.2945, 0.9107], ["H", 0.7071, 0.6983, 0.8997], ["H", 0.5701, 0.4367, 0.8957], ["H", 0.7659, 0.2332, 0.8176]]}, "definitions": "The barrier for holes is the channel's valence edge less the insulator's, and that for electrons is the insulator's conduction edge less the channel's. By our own rule, the glass's valence edge passes over one filled level for every 20 anions, which in oxides usually puts it 0.2 to 0.7 eV under the highest, and with nitrogen can put it further. Its conduction edge passes over up to as many empty levels that are spread over fewer than ten atoms.", "run_times": ["r²SCAN and HSE06 on the channel in our DFT code, 2 runs (3 to 12 atoms): 24 to 45 s each on 16 vCPUs (AMD EPYC, Intel Xeon).", "melt, quench and vibrations of the glass with PET-MAD, 6 runs (99 atoms): 1,401 to 1,451 s each on 4 vCPUs (AMD EPYC).", "r²SCAN relaxation of the glass in our DFT code, 6 runs (99 atoms): 182 to 562 s each on 16 vCPUs (AMD EPYC).", "levels of the glass in our DFT code, once with HSE06 and twice with dielectric-dependent PBE0, 6 runs (99 atoms): 435 to 839 s each on 16 vCPUs (AMD EPYC, Intel Xeon).", "melt and quench of the film with PET-MAD, 16 runs (132 atoms): 1,565 to 3,953 s each on 4 vCPUs (AMD EPYC).", "relaxation of the sheet on the film with PET-MAD and D3, 16 runs (168 atoms): 408 to 950 s each on 4 vCPUs (AMD EPYC).", "r²SCAN+rVV10 relaxation of the stack in our DFT code, 16 runs (168 atoms): 95 to 374 s each on 16 vCPUs (AMD EPYC, Intel Xeon)."]}